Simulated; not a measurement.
{"formula": "Cs2NaSe2", "space_group": "C2/m", "property": "band gap", "method": {"name": "HSE06, without phonons or spin–orbit coupling, but for the values that name the coupling", "program": "dft", "known_error": "In our tests on 150 semiconductors to which it gave 1 to 4 eV, HSE06 missed the measured gap by 0.3 eV on average, and was up to about 1 eV too narrow in ionic ones."}, "notes": ["Coordinates of k are in the reciprocal axes of the conventional cell."], "values": {"band_gap_eV": 2.13, "gap_type": "direct", "valence_top_at": "zone-boundary point k = (0, 0, 0.5)", "conduction_bottom_at": "zone-boundary point k = (0, 0, 0.5)", "least_direct_gap_eV": 2.13, "band_gap_with_spin_orbit_eV": 2.08}, "structure": {"cell": {"a": 13.638, "b": 4.964, "c": 11.815, "beta": 113.86}, "sites": [["Cs", "4i", -0.0035, 0, 0.1575], ["Cs", "4i", 0.184, 0, 0.5878], ["Na", "4i", 0.2753, 0, 0.1115], ["Se", "4i", 0.3273, 0, 0.8997], ["Se", "4i", 0.4962, 0, 0.6003]], "relaxed_in": "r²SCAN+rVV10", "starting_structure": "a calculated one from the Alexandria database"}, "ground_state": {"method": "r²SCAN+rVV10", "program": "dft", "energy_above_hull_meV_per_atom": 69, "band_gap_eV": 1.51, "magnetic_order": "none"}, "notes_on_the_results": {"notes": ["The gap with spin–orbit coupling is HSE06's, less the 0.05 eV that the coupling takes from the gap in r²SCAN on this structure."]}, "run_times": {"this_property": ["HSE06 single point with band energies (10 atoms, 30 k-points, bands at 4 k-points): 29 s on 16 vCPUs (Intel Xeon).", "r²SCAN single point, 2 runs (10 atoms): 11 s (30 k-points) and 19 s (120 k-points) on 4 vCPUs (Intel Xeon).", "r²SCAN single point with band energies (10 atoms, 30 k-points, bands at 64 k-points): 11 s on 16 vCPUs (Intel Xeon).", "r²SCAN single point with band energies (10 atoms, 30 k-points, bands at 16 k-points): 14 s on 4 vCPUs (Intel Xeon).", "r²SCAN+SOC single point with band energies (10 atoms, 30 k-points, with a search for the band edges over many further k-points): 25 s on 16 vCPUs (Intel Xeon).", "Together these used 20 vCPU-minutes.", "Of these, the runs added for a study of the band edges with spin–orbit coupling (methods run: r²SCAN, r²SCAN+SOC) used 13 vCPU-minutes.", "A calculation may also rest on runs that weren't added for it."]}}